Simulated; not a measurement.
{"formula": "PbSe", "space_group": "Fm-3m", "property": "a dopant's or impurity's charge states, levels and formation energy", "of": {"defect": "O on Se's site"}, "series": ["Guests on Se's site in PbSe (Fm-3m)", "O on Se's site in different crystals"], "results": {"r²SCAN+rVV10": {"method": {"name": "r²SCAN+rVV10 supercell at one k-point, searched from several starting structures in PBEsol, corrected for its size, and set against HSE06's band edges, with the energies of the states that are stable or nearly so from a larger supercell of 128 atoms at four k-points", "program": "VASP 6.6.1 for the supercells and the alignment of the band edges, and our DFT code for the host's permittivities, gap in HSE06 and competing phases, with our own scripts for the search, the relaxations and the size correction", "known_error": "As it's run here, against 16 measured levels of s and p elements on a site (12 in Si or Ge), this method was 0.09 eV off on average, or 7% of the gap (34% at worst), where guessing mid-gap is 31% off. That passed our mark. It gave no value for 2 more. For impurities of all sorts it missed our pass mark in Ge, since it lacked over a fifth of the levels and it often mistook the change from one guest to another: 29 levels were 24% of the gap off on average, and mostly too high. The tests of the method as it's run here weren't blind: the calculation, and our rules for which values count, were refined after results on those cases had been seen, though nothing was fitted to them. Formation energies were checked only for 8 interstitial 3d metals in Si, and were 0.43 eV (16%) from measured ones on average, and mostly too low.", "formation_energies": "They are VASP's, all raised by 0.08 eV, which is our DFT code's difference from it on single points at a charge of 0, each with its own elements. That is because VASP's PAW files here are lighter."}, "values": {"host_band_gap_in_HSE06_eV": 0.72, "stable_charges": [0], "transition_levels": [], "formation_energy_with_fermi_level_at_valence_band_top_eV": {"0": 0.98}, "formation_energy_with_fermi_level_in_mid_gap_eV": 0.98, "growth_for_these_energies": {"favours_the_defect": "most", "chemical_potentials_from_elements_at_0_K_eV": {"O": -2.54, "Se": -1.33}, "in_equilibrium_with": ["solid PbO from the Materials Project"]}}, "bader_charges": {"method": "Bader's partition of r²SCAN+rVV10's density in our DFT code, on VASP's structures and spins, in units of e. They are usually much smaller than formal charges.", "by_the_cell's_charge": {"0": {"guest": -1.22, "atom_that_it_replaces": -0.96, "nearest_neighbours": [{"element": "Pb", "count": 3, "mean_charge": 1.06, "in_the_perfect_crystal": 0.96}]}}}, "second_code": {"method": "Our DFT code repeated the stable states in r²SCAN+rVV10 as single points on VASP's structures and spins, with its own PAW files and its own energies of the elements. It then searched each for a lower electronic state, with the spin free and the atoms held. The structures, the band edges, any change in a larger supercell and any hydrogen-like estimate are taken from the first calculation, so those aren't checked.", "formation_energy_from_the_elements_in_mid_gap": {"VASP_eV": -0.3, "dft_eV": -0.23, "difference_as_percent": 25.9}, "search_by_charge": {"0": "It found no state more than 0.05 eV lower."}}}, "HSE06": {"method": {"name": "HSE06 supercell at one k-point, with the atoms relaxed from where r²SCAN+rVV10 left them after a search in PBEsol, and corrected for its size, with r²SCAN+rVV10's changes of energy in a larger supercell of 128 atoms at four k-points", "program": "Our DFT code, after the semilocal runs in VASP 6.6.1, with our own scripts for the search, the relaxations and the size correction", "known_error": "As it's run here, against 18 measured levels of s and p elements on a site (13 in Si or Ge), this method was 0.08 eV off on average, or 9% of the gap (36% at worst), and mostly too high, where guessing mid-gap is 32% off. That passed our mark. For impurities of all sorts it missed our pass mark in Ge, since it lacked over a fifth of the levels and it often mistook the change from one guest to another: 30 levels were 24% of the gap off on average, and mostly too high. The tests of the method as it's run here weren't blind: the calculation, and our rules for which values count, were refined after results on those cases had been seen, though nothing was fitted to them."}, "values": {"host_band_gap_eV": 0.72, "stable_charges": [0], "transition_levels": []}}, "DD-RSH-CAM": {"method": {"name": "DD-RSH-CAM supercell at one k-point, with the atoms relaxed from where r²SCAN+rVV10 left them after a search in PBEsol, and corrected for its size, with r²SCAN+rVV10's changes of energy in a larger supercell of 128 atoms at four k-points", "program": "Our DFT code, after the semilocal runs in VASP 6.6.1, with our own scripts for the search, the relaxations and the size correction", "known_error": "As it's run here, against 16 measured levels of s and p elements on a site (13 in Si or Ge), this method was 0.10 eV off on average, or 10% of the gap (42% at worst), and mostly too high, where guessing mid-gap is 31% off. That passed our mark. It gave no value for 2 more. For impurities of all sorts it missed our pass mark in Ge, since it lacked over a fifth of the levels and it often mistook the change from one guest to another: 30 levels were 23% of the gap off on average, and mostly too high. The tests of the method as it's run here weren't blind: the calculation, and our rules for which values count, were refined after results on those cases had been seen, though nothing was fitted to them."}, "values": {"host_band_gap_eV": 0.54, "stable_charges": [0], "transition_levels": []}}}, "agreement": "The functionals r²SCAN+rVV10, HSE06 and DD-RSH-CAM agree that this defect stays neutral, with no donor or acceptor level. These results aren't independent: the hybrids start from r²SCAN+rVV10's structures and spins, or from each other's, and try no other charge, and r²SCAN+rVV10 takes HSE06's band edges.", "formation_energy_from_the_elements_in_mid_gap": {"about": "The guest comes from its element at 0 K, and any atom that it replaces returns to its own, so no compound limits their chemical potentials. The Fermi level is in the middle of HSE06's gap, and each method has its own lowest charge there. The elements have r²SCAN's structures and magnetic orders in each method, but for weak moments and moves worth under 0.05 eV, and any change that r²SCAN found in a larger supercell is added in each. Unless it's noted otherwise, the r²SCAN and rev-vdW-DF2 values are VASP's, shifted by our DFT code's difference from it on single points in r²SCAN. The HSE06 value comes from the same code and supercells as its levels, with no dispersion forces. The rev-vdW-DF2 value comes from single points in VASP on r²SCAN's structures and spins, at each charge within 0.5 eV of the lowest in r²SCAN. HSE06's and rev-vdW-DF2's formation energies haven't been checked against measurements.", "r²SCAN+rVV10": {"program": "VASP, shifted towards our DFT code", "charge": 0, "energy_eV": -0.23}, "HSE06": {"program": "our DFT code", "charge": 0, "energy_eV": -0.06, "by_charge_with_fermi_level_at_valence_band_top_eV": {"0": -0.06}}, "rev-vdW-DF2": {"program": "VASP, shifted towards our DFT code", "charge": 0, "energy_eV": -0.37}, "agreement": {"on_the_sign": "too near zero to tell", "spread_eV": 0.31, "spread_as_percent_of_the_mean_size": 141}}, "explaining_quantities": {"about": "These are for the first supercell, and the charges that came out stable, except those whose energy is only an estimate. Each functional relaxes from the last one's structure, and stops once it's predicted to gain under 8 meV more (16 in r²SCAN, after its first step), so distances may be a few hundredths of an Å off its own minimum, or still the last one's. One k-point can split bonds that should be equal, by as much as 6% for a soft centre in a narrow gap, and so a splitting of that size doesn't show a real distortion. A guest's move off its site may be false too. Orbitals are Kohn–Sham ones at the supercell's one k-point, which misses the band edges, and count from that functional's own valence-band top with no correction for the cell's charge, so they aren't transition levels. The nearest atoms needn't all be bonded.", "host_band_edges_on_r²SCAN+rVV10's_structure_with_the_mean_potentials_aligned": {"r²SCAN+rVV10": {"valence_band_top_eV": 0.0, "conduction_band_bottom_eV": 0.57}, "HSE06": {"valence_band_top_eV": -0.12, "conduction_band_bottom_eV": 0.61}}, "host_static_permittivity_in_r²SCAN_principal_values": [215.4, 215.4, 215.4], "r²SCAN+rVV10": {"moments_and_shares": "within VASP's atomic spheres", "nearest_atoms_of_the_replaced_atom_Å": {"Pb": [3.07, 3.07, 3.07, 3.07, 3.07, 3.07]}, "by_charge": {"0": {"nearest_atoms_Å": {"Pb": [2.31, 2.31, 2.34, 3.64, 3.65, 3.72]}, "guest_off_its_site_Å": 0.74, "largest_move_of_a_host_atom_Å": 0.44, "the_cell's_moment_μB": 0, "highest_filled_orbital": {"eV": -0.39, "percent_on_the_guest": 0}, "lowest_empty_orbital": {"eV": 0.84, "percent_on_the_guest": 4}}}}, "HSE06": {"moments_and_shares": "Hirshfeld's and Voronoi's, in our DFT code", "nearest_atoms_of_the_replaced_atom_Å": {"Pb": [3.07, 3.07, 3.07, 3.07, 3.07, 3.07]}, "by_charge": {"0": {"nearest_atoms_Å": {"Pb": [2.29, 2.3, 2.33, 3.71, 3.72], "Se": [3.74]}, "guest_off_its_site_Å": 0.78, "largest_move_of_a_host_atom_Å": 0.45, "the_cell's_moment_μB": 0, "highest_filled_orbital": {"eV": -0.45, "percent_on_the_guest": 0}, "lowest_empty_orbital": {"eV": 1.06, "percent_on_the_guest": 3}}}}, "DD-RSH-CAM": {"moments_and_shares": "Hirshfeld's and Voronoi's, in our DFT code", "nearest_atoms_of_the_replaced_atom_Å": {"Pb": [3.07, 3.07, 3.07, 3.07, 3.07, 3.07]}, "by_charge": {"0": {"nearest_atoms_Å": {"Pb": [2.27, 2.27, 2.3, 3.73], "Se": [3.7, 3.71]}, "guest_off_its_site_Å": 0.82, "largest_move_of_a_host_atom_Å": 0.47, "the_cell's_moment_μB": 0, "highest_filled_orbital": {"eV": -0.47, "percent_on_the_guest": 0}, "lowest_empty_orbital": {"eV": 0.88, "percent_on_the_guest": 3}}}}}, "structure": {"host": {"relaxed_in": "r²SCAN+rVV10", "relaxed_by": "our DFT code", "cell": {"a": 6.141}, "sites": [["Pb", "4a", 0, 0, 0], ["Se", "4b", 0.5, 0.5, 0.5]], "starting_structure": "a measured one from the Crystallography Open Database"}, "defect_in_r²SCAN+rVV10": {"supercell_vectors_Å": [[9.211, 0.0, -9.211], [0.0, 9.211, -9.211], [9.211, 9.211, 0.0]], "the_16_nearest_atoms_from_the_guest_by_charge_Å": {"0": [["Pb", 2.24, -0.41, -0.41], ["Pb", -0.41, -0.41, 2.24], ["Pb", -0.41, 2.27, -0.41], ["Pb", -0.47, -0.51, -3.57], ["Pb", -3.58, -0.51, -0.47], ["Pb", -0.48, -3.65, -0.48], ["Se", -0.34, 2.61, 2.7], ["Se", 2.71, 2.62, -0.35], ["Se", 2.7, -0.44, 2.7], ["Se", -3.43, 2.57, -0.36], ["Se", -0.36, 2.57, -3.44], ["Se", -3.43, -0.45, 2.69], ["Se", 2.7, -0.46, -3.43], ["Se", -0.35, -3.54, 2.68], ["Se", 2.69, -3.54, -0.36], ["Pb", 2.65, 2.64, 2.64]]}}}, "notes": {"on all the methods": ["Charges from +2 to −2 were calculated, in a supercell of 54 atoms whose images lie 13.0 Å apart. There, at one mean-value k-point, away from Γ, VASP relaxed 30 defect structures with PBEsol, and then, with r²SCAN+rVV10, the best at each charge that the defect held. A relaxation stops, often at its first step in the second functional, once it is predicted to gain under 4 meV more in the first or 8 meV in the second (16 after its first step), and that gain is counted. One that runs out of steps may have up to 50 meV left. The size correction (after Kumagai and Oba) uses a static permittivity of over 200. Of the structures in PBEsol, 12 began from random distortions, at a charge of 0. Where PBEsol left other forms near the best there, the lowest few were relaxed in r²SCAN+rVV10 too. That stage found no clearly lower state that is counted.", "An electron that might trap itself beside it wasn't sought.", "Only the nearest neighbours are listed, so longer bonds may be left out.", "Every value leaves out spin–orbit coupling, which in r²SCAN+rVV10 narrows the host's gap by 0.54 eV (95%).", "The host was relaxed with its symmetry kept. On a coarser k-mesh that both codes took, VASP's gap with the supercell's PAW files differs from our DFT code's in HSE06 by +0.020 eV (+2.7%), and in DD-RSH-CAM by +0.061 eV (+11.4%). The conduction-band bottom is set by our DFT code's gap, so depths below it from VASP's cells would change by as much against VASP's own.", "DD-RSH-CAM's share of exact exchange comes from the electronic permittivity in r²SCAN, and wasn't made self-consistent. Fitted to the screening in the random-phase approximation on r²SCAN's bands, its inverse range is 1.19 Å⁻¹.", "Spin–orbit coupling closes the host's gap in r²SCAN, or nearly does, and may invert its bands, so that gap's change may understate how far the edges move.", "The search can still miss a lower structure. In 91 settled defects of a random sample, twelve further random starting structures at each charge that they held lowered the least energy at some Fermi level by over 0.1 eV in 11, in r²SCAN's first supercell. The median of those falls was 0.4 eV (17% of the gap), and the largest 1.9 eV. Counting unstable charges too, 27 of 424 states fell by over 0.1 eV. This record's values include no such further random structures.", "To scale any error here, 0.1 eV is 14% of this crystal's gap in HSE06. The tests and other runs of ours that the methods' notes cite mostly used earlier builds of the programs."], "on r²SCAN+rVV10": ["Aligned by the mean electrostatic potential, HSE06's valence-band top lies 0.12 eV below r²SCAN+rVV10's, and its conduction-band bottom 0.03 eV above r²SCAN+rVV10's, whose gap is 0.57 eV with the supercell's settings. Unless it is said below, a deep level stays put while those edges move, so its depth changes by that edge's shift.", "With r²SCAN+rVV10, VASP also relaxed the states that are stable or nearly so in a larger supercell, of 128 atoms whose images lie 17.4 Å apart, and corrected them likewise. That changed their energies by +0.17 eV at 0. In that cell they and the perfect crystal were last relaxed with four k-points in place of one, which by itself changed their energies by up to 0.01 eV. The results include those changes, while the structures are the first cell's. Any other charge takes the change of the nearest one that was repeated. Counting from the valence-band top, the first cell alone gave no level in the gap. A still larger cell might move the formation energy by up to as much again, either way.", "The defect is neutral at every Fermi level, with no level in the gap.", "At a charge of 0, it has 3 Pb at 2.31 to 2.34 Å, where Se had 6 Pb at 3.07 Å (of which 3 Pb are now 3.64 to 3.72 Å away), and lies 0.7 Å off the site.", "With the Fermi level at the valence-band top, the formation energy is 2.55 eV at a charge of +2. By these runs that charge is never stable, and in a larger cell the defect may not keep it.", "O₂ is taken as no richer than at 1000 K and 1 bar, and all else is at 0 K.", "The chemical potentials rest on energies at 0 K in r²SCAN+rVV10, by our DFT code, of the elements, the host and any competing phases, each relaxed within its symmetry and searched for lower magnetic states in small cells. Those phases were picked from lists of known and predicted crystals by earlier calculations and learned potentials' estimates, so one may have been missed. Unmeasured cells that seem to be only the host with a little of the guest weren't counted.", "The formation energy depends only on the difference between the two chemical potentials, and other pairs may give the same."], "on HSE06": ["Our DFT code then relaxed the perfect cell and two of the defect's structures in HSE06, on the same lattice but without dispersion forces. The perfect cell's atoms hardly moved. The valence-band top is the perfect cell's highest level, moved by HSE06's step from its k-point to the true top, and the gap of 0.7 eV is HSE06's by our DFT code.", "At each structure's end our DFT code searched for a lower electronic state, with the net spin free. The atoms were held in that search, so it can miss a state that is lower only once they have moved. For the states that count it found none more than 0.03 eV lower.", "With r²SCAN+rVV10, VASP also relaxed the states that are stable or nearly so in a larger supercell, of 128 atoms whose images lie 17.4 Å apart, and corrected them likewise. That changed their energies by +0.17 eV at 0. In that cell they and the perfect crystal were last relaxed with four k-points in place of one, which by itself changed their energies by up to 0.01 eV. HSE06 wasn't run in that cell, and its energies at those charges are given the same changes. Any other charge takes the change of the nearest one that was repeated.", "The defect is neutral at every Fermi level, with no level found in the gap. No positive state was found to be stable in the gap. No negative state was found to be stable in the gap.", "Counting from the valence-band top, the study from r²SCAN+rVV10's energies, in the same gap, has no level in the gap.", "At a charge of 0, it has 3 Pb at 2.29 to 2.33 Å, where Se had 6 Pb at 3.07 Å (of which 3 Pb are now 3.71 to 3.78 Å away), and lies 0.8 Å off the site.", "The defect's own relaxation in HSE06 gained 0.04 eV at +2 and 0.03 eV at 0."], "on DD-RSH-CAM": ["Our DFT code then relaxed the perfect cell and two of the defect's structures in DD-RSH-CAM, on the same lattice but without dispersion forces. The perfect cell's atoms hardly moved. The valence-band top is the perfect cell's highest level, moved by DD-RSH-CAM's step from its k-point to the true top, and the gap of 0.5 eV is DD-RSH-CAM's by our DFT code. DD-RSH-CAM's share of exact exchange falls from 100% at short range to 6% at long range, which is the inverse of the crystal's electronic permittivity, and is half way between at 0.4 Å.", "At each structure's end our DFT code searched for a lower electronic state, with the net spin free. The atoms were held in that search, so it can miss a state that is lower only once they have moved. For the states that count it found none more than 0.03 eV lower.", "With r²SCAN+rVV10, VASP also relaxed the states that are stable or nearly so in a larger supercell, of 128 atoms whose images lie 17.4 Å apart, and corrected them likewise. That changed their energies by +0.17 eV at 0. In that cell they and the perfect crystal were last relaxed with four k-points in place of one, which by itself changed their energies by up to 0.01 eV. DD-RSH-CAM wasn't run in that cell, and its energies at those charges are given the same changes. Any other charge takes the change of the nearest one that was repeated.", "The defect is neutral at every Fermi level, with no level found in the gap. No positive state was found to be stable in the gap. No negative state was found to be stable in the gap.", "Counting from the valence-band top, the study from r²SCAN+rVV10's energies, in HSE06's gap of 0.7 eV, has no level in the gap.", "At a charge of 0, it has 3 Pb at 2.27 to 2.30 Å, where Se had 6 Pb at 3.07 Å (of which 3 Pb are now 3.73 to 3.80 Å away), and lies 0.8 Å off the site.", "The defect's own relaxation in DD-RSH-CAM gained 0.04 eV at +2 and 0.03 eV at 0."]}, "run_times": ["HSE06 single point, with a search for lower states, in our DFT code (54 atoms): 730 s on 8 vCPUs (Intel Xeon).", "HSE06 relaxation, with a search for lower states, in our DFT code, 3 runs (54 atoms): 418 to 1,635 s each on 8 vCPUs (Intel Xeon).", "HSE06 band edges of the host in our DFT code (2 atoms): 22 s on 16 vCPUs (Intel Xeon).", "DD-RSH-CAM single point, with a search for lower states, in our DFT code (54 atoms): 1,768 s on 8 vCPUs (Intel Xeon).", "DD-RSH-CAM relaxation, with a search for lower states, in our DFT code, 3 runs (54 atoms): 965 to 2,415 s each on 8 vCPUs (AMD EPYC, Intel Xeon).", "DD-RSH-CAM band edges of the host in our DFT code (2 atoms): 9 s on 16 vCPUs (AMD EPYC).", "HSE06 single point of a reference in our DFT code, 2 runs (2 to 3 atoms): 10 to 26 s each on 8 vCPUs (AMD EPYC).", "r²SCAN+rVV10 single point, with a search for lower states, in our DFT code, 2 runs (54 atoms): 120 to 121 s each on 8 vCPUs (Intel Xeon).", "r²SCAN+rVV10 single point of a reference in our DFT code, 2 runs (2 to 3 atoms): 4 to 19 s each on 8 vCPUs (AMD EPYC)."]}